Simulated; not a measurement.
{"formula": "Tl6SeI4", "space_group": "P4/mnc", "property": "relaxed structure and ground state", "method": {"name": "rVV10", "program": "VASP 6.6.1", "in_general": "The crystal is relaxed with density functional theory in VASP, a plane-wave PAW code, using rVV10, a nonlocal van der Waals functional, with spin. DFT starts from a learned potential's guess (PET-MAD or PET-OMat) where that lies near the starting structure, and from the starting structure too where the guess goes far. A few collinear magnetic orders are tried wherever a moment survives, and the relaxation keeps the starting symmetry unless such an order lowers it. All this is at 0 K, for perfectly ordered crystals, without zero-point energy, spin–orbit coupling or a Hubbard U. VASP gives the energies, forces and stresses, and our own optimiser moves the atoms and the cell, with the stress corrected for the finite cutoff.", "caveats": ["Spin–orbit coupling, which is left out, may narrow this gap. In our tests on 202 insulators with thallium, pooled over methods from PBE and r²SCAN to hybrids and G₀W₀, it took 0.15 eV off the gap in the median, and up to 1.0."]}, "values": {"volume_Å3_per_atom": 38.12, "density_g_per_cm3": 7.18, "formation_energy_eV_per_atom": -0.578, "band_gap_eV": 1.31, "least_direct_gap_eV": 1.31, "magnetic_order": "none"}, "structure": {"cell": {"a": 9.26, "c": 9.781}, "sites": [["Tl", "4e", 0, 0, 0.3085], ["Tl", "8h", 0.1131, 0.319, 0], ["Se", "2a", 0, 0, 0], ["I", "8g", 0.1615, 0.6615, 0.25]], "relaxed_in": "rVV10", "starting_structure": "a measured one from the Crystallography Open Database", "before_relaxation": {"space_group": "P4/mnc", "cell": {"a": 9.178, "c": 9.675}, "sites": [["Tl", "4e", 0, 0, 0.3054], ["Tl", "8h", 0.1095, 0.317, 0], ["Se", "2a", 0, 0, 0], ["I", "8g", 0.163, 0.663, 0.25]]}}, "measured": ["Measured at an unlisted temperature: a = 9.178 Å and c = 9.675 Å (Johnsen et al., Journal of the American Chemical Society, 2011; COD 4106340). The relaxed volume is 2.9% larger. In the measured cell, the relaxed fractional coordinates put every atom within 0.04 Å of its measured place."], "notes_on_the_results": {"notes": ["Relaxed Tl₆SeI₄: space group P4/mnc, 22 atoms in the primitive cell, 38.12 Å³ per atom, 7.18 g/cm³", "Neighbours: Tl1 has 1 Se at 3.02 Å, 4 I at 3.52 Å and 1 Tl at 3.75 Å. Tl2 has 1 Se at 3.13 Å, 6 I (4 at 3.53 and 2 at 4.03 Å) and 1 Tl at 3.95 Å. Se has 6 Tl (2 at 3.02 and 4 at 3.13 Å). I has 8 Tl (2 at 3.52, 4 at 3.53 and 2 at 4.03 Å).", "Formation energy: −0.578 eV per atom, from hcp Tl (space group P6_3/mmc), trigonal Se (space group P3_121) and solid I₂ (space group Cmce).", "Magnetism: no moments survive from a start with parallel spins.", "Band gap (rVV10): 1.31 eV, direct, at Γ. Spin–orbit coupling, which is left out, may narrow this gap. In our tests on 202 insulators with thallium, pooled over methods from PBE and r²SCAN to hybrids and G₀W₀, it took 0.15 eV off the gap in the median, and up to 1.0."]}, "run_times": {"this_calculation": ["VASP, rVV10 single point (22 atoms, 8 k-points, spin-polarised, light settings): 3.6 min on 32 vCPUs (AMD EPYC).", "The learned potential PET-OMat, finite-difference Hessian to precondition DFT's relaxation, 2 runs (22 atoms): 12 s each on 4 vCPUs (AMD EPYC).", "VASP, rVV10 relaxation, 2 runs (22 atoms): 7.4 min (36 k-points, 3 steps) and 9.2 min (8 k-points, 6 steps) on 32 vCPUs (AMD EPYC).", "VASP, rVV10 single point with band energies (22 atoms, 3×3×3 k-mesh, bands at 57 k-points): 8.8 min on 32 vCPUs (AMD EPYC).", "Together these used 16 vCPU-hours."]}}